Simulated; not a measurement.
{"formula": "GdRuGa3", "space_group": "Pm-3m", "property": "Mössbauer parameters", "of": {"nucleus": "99Ru"}, "method": {"name": "r²SCAN", "program": "dft", "known_error": "In our tests its isomer shifts missed 11 measured ones by 0.06 mm/s on average, of a range of 1.9."}, "notes": ["The parameters are for atoms at rest. Velocities are for the γ ray of 89.4 keV. The coupling is eQVzz, for the excited level's tabulated quadrupole moment Q of +231 mb (Stone, IAEA, INDC(NDS)-0833, 2021).", "The hyperfine field rests on the calculated magnetic order, leaves out its orbital and dipolar parts, which can be as large, and isn't given as a value. In our tests on two oxides, with parallel spins, it was 0.9 and 2.9 times the measured one.", "The isomer shift is against Ru metal, from the density at the nucleus by a straight line that is fitted to the measured shifts of 11 sites. Four of those are complex ions, which we calculated in salts of our own choice. We haven't compared this nucleus's calculated couplings with measured ones.", "Spin–orbit coupling is left out, which can move the gradients at and beside Gd. In our tests it moved some heavy elements' by next to nothing, and Bi's in Bi₂Se₃ by over half.", "The gradients are those of the magnetic state, whose order, uneven filling of the orbitals or slight distortion can give a site a gradient or an asymmetry that the structure's symmetry forbids.", "A range runs over a site's atoms, which the magnetic state makes differ.", "The remaining notes are on the crystal's structure and ground state.", "A non-collinear magnetic order, of which none was calculated, may be lower.", "r²SCAN can choose the wrong magnetic order in a metal."], "caution": "The crystal's structure or ground state is in some doubt; see the notes after the results.", "structure": {"cell": {"a": 6.415}, "sites": [["Gd", "3c", 0, 0.5, 0.5], ["Ru", "3d", 0.5, 0, 0], ["Ga", "1b", 0.5, 0.5, 0.5], ["Ga", "8g", 0.2076, 0.2076, 0.2076]], "relaxed_in": "r²SCAN", "starting_structure": "a calculated one from the Materials Project"}, "values": {"sites": {"Ru": {"isomer_shift_mm_per_s": -0.42, "quadrupole_coupling_mm_per_s": 0.21, "Vzz_1e21_V_per_m2": 2.74, "asymmetry": {"from": 0.0, "to": 0.02}, "Vzz_axis": "along ⟨100⟩", "contact_hyperfine_field_T": null}}}, "ground_state": {"method": "r²SCAN", "program": "dft", "energy_above_hull_meV_per_atom": 17, "magnetic_order": "ferrimagnetic", "kind_of_order_is_decided_in_this_method": false}, "notes_on_the_results": {"notes": ["At Ru the calculation gives a contact hyperfine field of −4.5 to −1.9 T, counted as positive along the crystal's net spin moment.", "By Löwdin's projections, Ru's d orbitals hold 7.45 electrons, and dxy + dx²−y² − (dxz + dyz)/2 − dz² is +0.11, with z along the axis of Vzz. These counts move charge from anions to cations, so they compare only between sites with like neighbours, and to about 0.03 electron. A positive imbalance makes Vzz more positive, but uneven p orbitals, which aren't counted, often outweigh it.", "The remaining notes are on the crystal's structure and ground state.", "The magnetic order is undecided, since the lowest states are too close to rank with confidence."]}, "run_times": {"this_property": ["r²SCAN single point with electric field gradients, 2 runs (15 atoms, spin-polarised): 77 s (320 k-points) and 85 s (686 k-points) on 16 vCPUs (AMD EPYC).", "r²SCAN single point (15 atoms, 500 k-points, spin-polarised): 90 s on 16 vCPUs (AMD EPYC).", "Together these used 67 vCPU-minutes."]}}